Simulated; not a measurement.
{"formula": "Ba2TbInS5", "space_group": "Cmc2_1", "property": "band gap", "method": {"name": "HSE06, without phonons or spin–orbit coupling", "program": "our DFT code", "known_error": "In our tests on six semiconductors with 4f electrons in the core, HSE06's gap was narrower than the measured one, mostly an edge of absorption, by 0.35 eV on average and by up to 0.6."}, "notes": ["Real 4f levels can lie within the gap, and absorb light below it.", "The gap with spin–orbit coupling isn't calculated, since our PAW files with 4f electrons in the core are only scalar-relativistic.", "Spin–orbit coupling, which is left out, may narrow this gap.", "The remaining notes are on the crystal's structure and ground state.", "Tb is calculated as trivalent, with its 4f electrons held in the core, so their moment and levels are left out. Its PAW file is pslibrary's, regenerated with an added f projector that was set by agreement with VASP."], "values": {"band_gap_eV": 2.7, "gap_type": "direct", "valence_top_at": "Γ", "conduction_bottom_at": "Γ", "least_direct_gap_eV": 2.7, "band_gap_with_spin_orbit_eV": null}, "structure": {"cell": {"a": 4.125, "b": 18.002, "c": 12.876}, "sites": [["Ba", "4a", 0, 0.115, 0], ["Ba", "4a", 0, 0.1338, 0.3706], ["Tb", "4a", 0, 0.2122, 0.6649], ["In", "4a", 0, 0.4515, 0.2411], ["S", "4a", 0, 0.0504, 0.6324], ["S", "4a", 0, 0.2894, 0.0266], ["S", "4a", 0, 0.3157, 0.3096], ["S", "4a", 0, 0.3583, 0.6822], ["S", "4a", 0, 0.4945, 0.9116]], "relaxed_in": "r²SCAN+rVV10", "starting_structure": "a calculated one from the Alexandria database"}, "ground_state": {"method": "r²SCAN+rVV10", "program": "our DFT code", "energy_above_hull_meV_per_atom": 5, "band_gap_eV": 2.12, "magnetic_order_without_4f_moments": "none"}, "run_times": {"this_property": ["Our DFT code, HSE06 single point with band energies (18 atoms, 20 k-points, bands at 3 k-points): 5.1 min on 16 vCPUs (Intel Xeon)."]}}